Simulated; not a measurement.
{"formula": "WNi2Ir", "space_group": "Pmmn", "property": "electric field gradients and quadrupole couplings", "method": {"name": "r²SCAN", "program": "our DFT code", "known_error": "These runs use's own PAW data, which differ from the ground state's."}, "notes": ["The gradients are for atoms at rest. Vzz is the tensor's principal value of largest size. A coupling is the size of eQVzz/h, for the isotope's tabulated quadrupole moment Q (Stone, IAEA, INDC(NDS)-0833, 2021).", "Spin–orbit coupling is left out, which can move the gradients at and beside W and Ir. In our tests it moved some heavy elements' by next to nothing, and Bi's in Bi₂Se₃ by over half.", "We haven't compared a gradient at W with measurement, so the known error doesn't cover it."], "caution": "Some of these results are doubtful; see the notes after them.", "values": {"sites": {"W": {"Vzz_1e21_V_per_m2": -5.46, "asymmetry": 0.21}, "Ni": {"Vzz_1e21_V_per_m2": 1.27, "asymmetry": 0.15, "isotope": "61Ni", "quadrupole_coupling_size_MHz": 4.97, "highest_NQR_line_MHz": 2.5}, "Ir": {"Vzz_1e21_V_per_m2": 10.6, "asymmetry": 0.54, "Vzz_axis": "along b (towards a neighbouring W)", "isotope": "191Ir", "quadrupole_coupling_size_MHz": 209, "highest_NQR_line_MHz": 109}}}, "structure": {"origin_choice": 2, "cell": {"a": 4.269, "b": 5.22, "c": 4.545}, "sites": [["W", "2a", 0.25, 0.25, 0.1621], ["Ni", "4e", 0.25, 0.501, 0.6522], ["Ir", "2b", 0.25, 0.75, 0.1662]], "relaxed_in": "r²SCAN", "starting_structure": "a calculated one, made by putting other elements into a structure from the Materials Project or the Crystallography Open Database and relaxing it with the learned potential PET-OMat"}, "ground_state": {"method": "r²SCAN", "program": "our DFT code", "energy_above_hull_meV_per_atom": 66, "magnetic_order": "none"}, "notes_on_the_results": {"notes": ["By Löwdin's projections in our DFT code, Ir's d orbitals hold 7.97 electrons, and dxy + dx²−y² − (dxz + dyz)/2 − dz² is +0.06, with z along the axis of Vzz. These counts move charge from anions to cations, so they compare only between sites with like neighbours, and to about 0.03 electron. A positive imbalance makes Vzz more positive, but uneven p orbitals, which aren't counted, often outweigh it.", "The gradient at Ir is less sure than the known error says.", "The gradient at Ni is less sure than the known error says. In our repeats of gradients over 0.3 × 10²¹ V/m² that passed our other checks, our DFT code's and VASP's sizes differed by over a quarter at 17 of 48 sites of Ni, against 4% of the sites of most other elements.", "At W and Ni, a coarser mesh of k-points may change the gradient by up to a quarter, or by 0.04 × 10²¹ V/m² where it is small.", "The remaining notes are on the crystal's structure and ground state.", "The crystal lies 66 meV per atom above another structure of this formula, one from our own calculations in space group Pmn2_1."]}, "run_times": {"this_property": ["Our DFT code, r²SCAN single point with electric field gradients (8 atoms, 3,900 k-points): 87 s on 4 vCPUs (Intel Xeon).", "Our DFT code, r²SCAN single point with electric field gradients on a coarser k-mesh as a check (8 atoms, 1,782 k-points): 32 s on 4 vCPUs (Intel Xeon).", "Our DFT code, r²SCAN single point (8 atoms, 864 k-points): 46 s on 4 vCPUs (Intel Xeon).", "Together these used 11 vCPU-minutes."]}}